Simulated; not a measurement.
{"formula": "C8H24MnN2Se10Sn4", "space_group": "I-4", "property": "band gap", "method": {"name": "HSE06, without phonons or spin–orbit coupling, but for the values that name the coupling", "program": "dft", "known_error": "In our tests on eight chalcogenides of divalent manganese, HSE06 missed the measured gap by 0.3 eV on average, and was about 1 eV too narrow in the one oxide."}, "notes": ["Whether the gap is direct is judged in the zone of the magnetic cell, which is twice as large as the crystal's primitive cell and folds its bands.", "That is with the moments along c, and is only an estimate, since a magnet's band edges may be other states in the two methods.", "The remaining notes are on the crystal's structure and ground state.", "r²SCAN+rVV10 can choose the wrong magnetic order, or give one to a crystal that really has none."], "structure": {"cell": {"a": 9.835, "c": 15.335}, "sites": [["N", "2a", 0, 0, 0], ["N", "2c", 0, 0.5, 0.25], ["H", "8g", 0.0284, 0.149, 0.0961], ["H", "8g", 0.0512, 0.3611, 0.1517], ["H", "8g", 0.0699, 0.1353, 0.9028], ["H", "8g", 0.0585, 0.7046, 0.2355], ["H", "8g", 0.0908, 0.3751, 0.3453], ["H", "8g", 0.095, 0.8087, 0.0143], ["Mn", "2b", 0, 0, 0.5], ["Sn", "8g", 0.0829, 0.3117, 0.6567], ["C", "8g", 0.0361, 0.6182, 0.1934], ["C", "8g", 0.0549, 0.8887, 0.0562], ["Se", "4f", 0, 0.5, 0.5548], ["Se", "8g", 0.1101, 0.7832, 0.7485], ["Se", "8g", 0.1293, 0.8069, 0.4292]], "relaxed_in": "r²SCAN+rVV10", "starting_structure": "a calculated one from the Materials Project"}, "values": {"band_gap_eV": 2.12, "gap_type": "direct", "least_direct_gap_eV": 2.12, "band_gap_with_spin_orbit_eV": 2.12}, "ground_state": {"method": "r²SCAN+rVV10", "program": "dft", "energy_above_hull_meV_per_atom": 66, "band_gap_eV": 1.34, "band_gap_with_spin_orbit_eV": 1.34, "magnetic_order": "antiferromagnetic"}, "notes_on_the_results": {"notes": ["Spin–orbit coupling doesn't change the gap in r²SCAN+rVV10 on this structure, and so is taken not to change HSE06's.", "The remaining notes are on the crystal's structure and ground state.", "The spins lie 9.8 Å or more apart and hardly couple, so they would be paramagnetic at all but the lowest temperatures."]}, "run_times": {"this_property": ["HSE06 single point (98 atoms, 4 k-points, spin-polarised): 45 s on 32 vCPUs (AMD EPYC)."]}}